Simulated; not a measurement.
{"formula": "La4Os6O19", "space_group": "I23", "property": "surface energy and work function", "of": {"face": "(2 1 1)", "terminations": ["O, with LaOsO2 at 0.18 Å beneath it as cut", "O, with OsO at 0.26 Å and 3 O at 0.38 Å beneath it as cut"]}, "method": {"name": "r²SCAN on a slab", "program": "dft"}, "notes": ["The slab's two sides differ, so its energy and stress are their means, and any pair of numbers is in the order of the terminations.", "The slab is bare and stoichiometric. A learned potential (PET-OMat) chose its cut and starting positions, from which r²SCAN relaxed it, with its middle held.", "The values leave out spin–orbit coupling.", "The remaining notes are on the crystal's structure and ground state.", "Without a U, r²SCAN can turn an insulating oxide or halide with moments into a metal.", "The magnetic orders were compared without spin–orbit coupling, which is strong on Os, and can change which is lowest.", "r²SCAN can give a metal moments that are too large, or that the real one lacks, and can choose the wrong order."], "caution": "Some of these results are doubtful; see the notes after them.", "structure": {"cell": {"a": 9.048}, "sites": [["La", "8c", 0.1594, 0.1594, 0.1594], ["Os", "12e", 0.3649, 0.5, 0], ["O", "2a", 0, 0, 0], ["O", "12d", 0.3237, 0, 0], ["O", "24f", 0.0226, 0.3441, 0.7169]], "relaxed_in": "r²SCAN", "starting_structure": "a measured one from the Crystallography Open Database", "slab": {"atoms": 87, "thickness_A": 11.1, "surface_cell": {"a": 7.84, "b": 12.79, "gamma": 89.9}}}, "values": {"mean_surface_energy_J_per_m2": null, "work_function_eV": null}, "ground_state": {"method": "r²SCAN", "program": "dft", "energy_above_hull_meV_per_atom": 0, "magnetic_order": "ferrimagnetic"}, "notes_on_the_results": {"notes": ["The slab, or the cell that it's set against, may not have kept the crystal's state of spins and orbitals. So its figures are unreliable, and none is given as a value.", "The cut breaks 14.0 La–O (2.50 to 2.94 Å), 8.0 Os–O (1.95 to 2.02 Å) and 2.0 Os–Os (2.44 to 2.45 Å) bonds per nm², for the two new faces together.", "The remaining notes are on the crystal's structure and ground state.", "In its magnetic order, a distortion shifts atoms by up to 0.01 Å, which is averaged out in the structure that is given.", "Spin–orbit coupling takes the ground state's density of states at the Fermi level from 0.03 to 0.09 per eV per atom."], "on_the_method": {"known_error": "None applies, since it gives no value."}}, "run_times": {"this_property": ["The learned potential PET-OMat, first guess at the structure, which DFT may not use (29 atoms): 11 s on 4 vCPUs (AMD EPYC).", "The learned potential PET-OMat, screening and relaxations of candidate slabs, 4 runs: from 2.9 min (at most 96 atoms, 1 face) to 8.7 min (at most 159 atoms, 4 faces) on 16 vCPUs (AMD EPYC), summing to 19 min.", "r²SCAN relaxation in a fixed cell, 4 runs (spin-polarised, cell with vacuum): from 4.5 min (58 atoms, 25 k-points, 9 steps) to 21 min (87 atoms, 15 k-points, 20 steps) on 16 vCPUs (AMD EPYC), summing to 49 min.", "r²SCAN relaxation in a fixed cell (87 atoms, 16 k-points, spin-polarised, cell with vacuum, 8 steps): 12 s on one H100 GPU.", "r²SCAN single point, 5 runs (spin-polarised): from 3.2 min (58 atoms, 49 k-points, cell with vacuum) to 8.1 min (87 atoms, 35 k-points, cell with vacuum) on 16 vCPUs (AMD EPYC), summing to 27 min.", "r²SCAN single point, 3 runs (spin-polarised): from 9 s (29 atoms, 539 k-points) to 24 s (87 atoms, 35 k-points, cell with vacuum) on one H100 GPU, summing to 43 s.", "r²SCAN single point with band energies (87 atoms, 35 k-points, bands at 17 k-points, spin-polarised, cell with vacuum): 10 min on 16 vCPUs (AMD EPYC).", "Together these used 28 vCPU-hours and 55 s of an H100.", "These runs were for 5 cuts of its faces together."]}}